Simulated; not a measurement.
{"material": "amorphous Si₁O₀.₈N₀.₈ on InAs", "family": "amorphous insulators on silicon, germanium and other cubic channels", "design": {"channel": "InAs", "host": "Si", "guest": null, "share": 0.4, "nitrogen": 0.5}, "what": "one periodic stack of amorphous Si₁O₀.₈N₀.₈ and InAs(001), with two interfaces", "formula": "In48As40N62O63Si72", "method": "A stack is periodic, with two abrupt interfaces on InAs(001), and has no native oxide, interlayer, hydrogen or fixed charge. Both of the channel's faces end in In. The insulator has just enough extra anions to take the electrons of the faces' cut bonds. The insulator was melted and quenched between the faces by the learned potential PET-MAD, with every mass set to 25 u, under restraints that keep the channel whole, its back bonds free of anions, the anions apart and the film unpolarised. Then r²SCAN relaxed it for up to about eight steps at one k-point, with the channel's inner planes held, and lined up the two sides by the potentials at their atoms. The insulator's edges are medians over 5 cells of the glass alone, which PET-MAD quenched and r²SCAN relaxed. They are from PBE0 with 1/ε∞ of exact exchange, in one snapshot of PET-MAD's zero-point and 300 K vibrations. The channel's edges are HSE06's at r²SCAN's lattice, with the valence edge raised as spin–orbit coupling raises r²SCAN's. The code is our DFT code, but for the channel's lattice and spin–orbit shift and the glass's ε∞, which are VASP's.", "check_against_measurements": {"summary": "This method failed its check, against internal photoemission from one group on 12 channels and photoemission from seven groups on silicon. Between channels, a change in the insulator's conduction edge over the channel's valence edge was 0.68 eV off (root mean square), where 0.5 was allowed and predicting no change gives 0.70. A change of insulator was 0.69 eV off for electrons, against 0.64, and 0.87 for holes, against 0.92. Without silica, both were about twice as far off as predicting no change. Against internal photoemission, the conduction edges of insulators other than silica lay 0.5 eV too low on silicon, on average, and 0.5 eV too high on germanium. Barriers for holes were 0.7 eV too high on average, and Al₂O₃'s and HfO₂'s on silicon 0.9 to 2.3 eV too high. Nine of the alloy channels weren't compared, SiGe among them. The channel's gap, which the barrier for electrons subtracts, is unchecked, as are the density, the permittivity and the bonds.", "properties": {}}, "caveats": ["The potential feels no long-range field, and it sets where the ions near the interface end up, and so the interface's dipole. Melting eight pairs again in r²SCAN moved their mean barriers by up to 0.7 eV, and the standard errors leave that out.", "A stack has a gap if r²SCAN gives it over 0.3 eV at its one k-point. The others are averaged in, and the mean is unsound if they are the majority.", "By our own rule, a cell is partly crystallised if its cations' strongest Bragg peak is over half a perfect crystal's. Glassy ones have 0.15 to 0.4 of it, and some lie between.", "The hybrid's gaps of these glasses can miss those of real films by about 2 eV either way. Silica's is 9.9 eV against a measured 8.9 (Afanas'ev and Stesmans, 2000)."], "this_stack": {"electron_barrier_ev": 4.154, "hole_barrier_ev": 2.037, "r2scan_gap_at_one_k_point_ev": 0.521}, "mean_of_all_stacks": {"electron_barrier_ev": 4.072, "hole_barrier_ev": 2.12, "percent_with_a_gap": 50.0}, "partly_crystallised": false, "strongest_bragg_peak_of_the_cations": 0.178, "mean_atom_of_the_channel_faces": {"bonds_to_insulator_anions": 2.062, "bonds_to_insulator_cations": 0.375, "bonds_along_the_face": 0.0, "share_with_under_four_bonds": 0.25}, "largest_force_left_ev_angstrom": 0.062, "quench_ps": 13.8, "structure_from_learned_potential": {"lattice_angstrom": [[12.219, 0.0, 0.0], [0.0, 12.219, 0.0], [0.0, 0.0, 34.953]], "sites_fractional": [["In", 0.0412, 0.0424, 0.4193], ["In", 0.288, 0.2939, 0.4335], ["In", 0.0003, 0.4928, 0.4417], ["In", 0.292, 0.7958, 0.4776], ["In", 0.4763, 0.9806, 0.4201], ["In", 0.7512, 0.2884, 0.4529], ["In", 0.5006, 0.505, 0.4158], ["In", 0.6705, 0.6819, 0.4292], ["As", 0.1389, 0.3989, 0.3925], ["As", 0.3718, 0.1389, 0.3885], ["As", 0.1518, 0.867, 0.3983], ["As", 0.3644, 0.6583, 0.3953], ["As", 0.6479, 0.369, 0.3894], ["As", 0.8708, 0.1478, 0.3947], ["As", 0.637, 0.8729, 0.3911], ["As", 0.8769, 0.6319, 0.3996], ["In", 0.0078, 0.2605, 0.3514], ["In", 0.2479, 0.9978, 0.3486], ["In", 0.0074, 0.7569, 0.3536], ["In", 0.2634, 0.5197, 0.3492], ["In", 0.5093, 0.2557, 0.348], ["In", 0.7631, 0.0114, 0.3499], ["In", 0.5012, 0.7535, 0.348], ["In", 0.7655, 0.5081, 0.3496], ["As", 0.125, 0.125, 0.3059], ["As", 0.375, 0.375, 0.3059], ["As", 0.125, 0.625, 0.3059], ["As", 0.375, 0.875, 0.3059], ["As", 0.625, 0.125, 0.3059], ["As", 0.875, 0.375, 0.3059], ["As", 0.625, 0.625, 0.3059], ["As", 0.875, 0.875, 0.3059], ["In", 0.0, 0.0, 0.2622], ["In", 0.25, 0.25, 0.2622], ["In", 0.0, 0.5, 0.2622], ["In", 0.25, 0.75, 0.2622], ["In", 0.5, 0.0, 0.2622], ["In", 0.75, 0.25, 0.2622], ["In", 0.5, 0.5, 0.2622], ["In", 0.75, 0.75, 0.2622], ["As", 0.125, 0.375, 0.2185], ["As", 0.375, 0.125, 0.2185], ["As", 0.125, 0.875, 0.2185], ["As", 0.375, 0.625, 0.2185], ["As", 0.625, 0.375, 0.2185], ["As", 0.875, 0.125, 0.2185], ["As", 0.625, 0.875, 0.2185], ["As", 0.875, 0.625, 0.2185], ["In", 0.0, 0.25, 0.1748], ["In", 0.25, 0.0, 0.1748], ["In", 0.0, 0.75, 0.1748], ["In", 0.25, 0.5, 0.1748], ["In", 0.5, 0.25, 0.1748], ["In", 0.75, 0.0, 0.1748], ["In", 0.5, 0.75, 0.1748], ["In", 0.75, 0.5, 0.1748], ["As", 0.125, 0.125, 0.1311], ["As", 0.375, 0.375, 0.1311], ["As", 0.125, 0.625, 0.1311], ["As", 0.375, 0.875, 0.1311], ["As", 0.625, 0.125, 0.1311], ["As", 0.875, 0.375, 0.1311], ["As", 0.625, 0.625, 0.1311], ["As", 0.875, 0.875, 0.1311], ["In", 0.0043, 0.9982, 0.0869], ["In", 0.238, 0.2605, 0.0889], ["In", 0.0027, 0.4963, 0.0865], ["In", 0.2476, 0.7581, 0.0832], ["In", 0.4887, 0.0038, 0.086], ["In", 0.7611, 0.2451, 0.089], ["In", 0.4996, 0.5054, 0.0888], ["In", 0.7371, 0.7599, 0.0878], ["As", 0.1249, 0.372, 0.0383], ["As", 0.3531, 0.1344, 0.0466], ["As", 0.1294, 0.8907, 0.0364], ["As", 0.3916, 0.6273, 0.0369], ["As", 0.6439, 0.391, 0.0525], ["As", 0.8876, 0.128, 0.0433], ["As", 0.59, 0.8579, 0.0455], ["As", 0.8641, 0.6209, 0.049], ["In", 0.0237, 0.2224, 0.9895], ["In", 0.2309, 0.056, 0.9854], ["In", 0.9675, 0.774, 0.0107], ["In", 0.2927, 0.4663, 0.0007], ["In", 0.5158, 0.2487, 0.0228], ["In", 0.7221, 0.0083, 0.0217], ["In", 0.4993, 0.6757, 0.9704], ["In", 0.7322, 0.5205, 0.9969], ["Si", 0.0162, 0.3535, 0.815], ["N", 0.4621, 0.6892, 0.6746], ["N", 0.0172, 0.2636, 0.8554], ["Si", 0.3034, 0.285, 0.6141], ["O", 0.0484, 0.5787, 0.9214], ["N", 0.1636, 0.9898, 0.6865], ["O", 0.5686, 0.8523, 0.6122], ["Si", 0.2767, 0.0739, 0.8824], ["N", 0.7714, 0.1987, 0.6165], ["N", 0.1561, 0.8427, 0.8164], ["O", 0.3742, 0.0174, 0.538], ["N", 0.0131, 0.1044, 0.7192], ["O", 0.1851, 0.5359, 0.5718], ["Si", 0.6582, 0.2222, 0.588], ["O", 0.8566, 0.5056, 0.9459], ["Si", 0.2529, 0.4825, 0.6084], ["O", 0.4684, 0.3864, 0.9828], ["Si", 0.0742, 0.3066, 0.6488], ["O", 0.9539, 0.0689, 0.8183], ["O", 0.3952, 0.7204, 0.6037], ["O", 0.0246, 0.2358, 0.5122], ["O", 0.5445, 0.1786, 0.6063], ["Si", 0.4076, 0.95, 0.9462], ["N", 0.9226, 0.1158, 0.8921], ["O", 0.9414, 0.5642, 0.6005], ["O", 0.7659, 0.4821, 0.6302], ["O", 0.2923, 0.6033, 0.7291], ["O", 0.0843, 0.8368, 0.605], ["O", 0.7647, 0.8193, 0.5325], ["O", 0.8041, 0.865, 0.9956], ["O", 0.9706, 0.7593, 0.661], ["Si", 0.6197, 0.9207, 0.6471], ["Si", 0.6066, 0.5515, 0.7448], ["O", 0.8192, 0.3188, 0.5353], ["O", 0.8158, 0.9605, 0.7179], ["N", 0.4443, 0.1169, 0.7322], ["N", 0.1154, 0.6688, 0.8474], ["Si", 0.299, 0.0644, 0.5722], ["O", 0.9371, 0.5374, 0.6741], ["Si", 0.5026, 0.6489, 0.5158], ["Si", 0.7841, 0.1, 0.8838], ["O", 0.0281, 0.2741, 0.7758], ["O", 0.7, 0.4757, 0.7618], ["O", 0.2813, 0.5743, 0.6394], ["Si", 0.6187, 0.2325, 0.8288], ["O", 0.3247, 0.2005, 0.8856], ["N", 0.4509, 0.3896, 0.9045], ["Si", 0.1808, 0.5813, 0.9163], ["Si", 0.1101, 0.1638, 0.4856], ["Si", 0.9082, 0.5546, 0.5548], ["N", 0.2573, 0.4927, 0.9445], ["Si", 0.4765, 0.0049, 0.7061], ["N", 0.7427, 0.8341, 0.9198], ["Si", 0.8706, 0.0833, 0.7209], ["Si", 0.6068, 0.1239, 0.9511], ["Si", 0.5504, 0.0868, 0.7579], ["N", 0.8741, 0.3963, 0.8121], ["N", 0.2818, 0.6248, 0.8054], ["Si", 0.6774, 0.9555, 0.9157], ["Si", 0.1314, 0.4911, 0.5311], ["O", 0.23, 0.7088, 0.9212], ["O", 0.3742, 0.2134, 0.6453], ["Si", 0.4601, 0.9941, 0.504], ["N", 0.9451, 0.3487, 0.6317], ["Si", 0.9363, 0.2602, 0.8977], ["O", 0.358, 0.009, 0.8521], ["Si", 0.8321, 0.2716, 0.6561], ["Si", 0.8258, 0.0883, 0.8046], ["O", 0.8889, 0.6936, 0.7243], ["O", 0.1897, 0.195, 0.73], ["N", 0.9269, 0.2963, 0.9455], ["Si", 0.8268, 0.7797, 0.8776], ["O", 0.3869, 0.9597, 0.9907], ["Si", 0.5941, 0.6879, 0.6725], ["Si", 0.1513, 0.0671, 0.7281], ["N", 0.5305, 0.0253, 0.6613], ["O", 0.1191, 0.1973, 0.4407], ["N", 0.7271, 0.086, 0.9298], ["N", 0.2533, 0.5291, 0.8763], ["O", 0.1465, 0.0772, 0.8667], ["Si", 0.1791, 0.5453, 0.8339], ["N", 0.0912, 0.1741, 0.6428], ["O", 0.6765, 0.6814, 0.9736], ["Si", 0.7044, 0.8841, 0.7248], ["O", 0.0045, 0.796, 0.4733], ["Si", 0.6761, 0.908, 0.8328], ["Si", 0.3563, 0.7301, 0.9055], ["Si", 0.0295, 0.781, 0.8313], ["N", 0.5466, 0.74, 0.55], ["O", 0.2413, 0.1945, 0.4984], ["N", 0.594, 0.9679, 0.7367], ["O", 0.2108, 0.3856, 0.5226], ["O", 0.7292, 0.9796, 0.6305], ["O", 0.7291, 0.7904, 0.8437], ["Si", 0.8098, 0.3816, 0.9343], ["Si", 0.2232, 0.887, 0.7777], ["Si", 0.252, 0.8816, 0.6937], ["N", 0.656, 0.8227, 0.6818], ["N", 0.6507, 0.3621, 0.8308], ["N", 0.5009, 0.5121, 0.529], ["N", 0.5272, 0.2212, 0.9315], ["Si", 0.966, 0.8508, 0.6275], ["N", 0.0767, 0.0278, 0.4813], ["O", 0.8696, 0.8121, 0.5983], ["O", 0.375, 0.9235, 0.7002], ["Si", 0.7795, 0.3401, 0.8421], ["N", 0.8046, 0.3579, 0.6917], ["N", 0.9488, 0.9874, 0.641], ["Si", 0.2351, 0.7361, 0.8337], ["Si", 0.0217, 0.1204, 0.8556], ["O", 0.1845, 0.9958, 0.5694], ["O", 0.8234, 0.616, 0.7918], ["N", 0.945, 0.8317, 0.8642], ["O", 0.5146, 0.2011, 0.8552], ["N", 0.3716, 0.4062, 0.5967], ["Si", 0.8263, 0.4881, 0.779], ["N", 0.7648, 0.5252, 0.5541], ["O", 0.5474, 0.9894, 0.9348], ["N", 0.4905, 0.5695, 0.7653], ["Si", 0.4469, 0.2516, 0.8916], ["Si", 0.9198, 0.4141, 0.7051], ["Si", 0.0556, 0.0624, 0.6638], ["Si", 0.9207, 0.6137, 0.9273], ["Si", 0.4565, 0.1124, 0.6321], ["N", 0.3483, 0.7854, 0.8601], ["N", 0.1094, 0.4484, 0.8145], ["Si", 0.5275, 0.733, 0.5976], ["O", 0.8454, 0.6491, 0.8904], ["N", 0.425, 0.3921, 0.4531], ["O", 0.9592, 0.7764, 0.7895], ["N", 0.8989, 0.3761, 0.4677], ["Si", 0.6858, 0.5253, 0.597], ["O", 0.0923, 0.6361, 0.7082], ["N", 0.2103, 0.8169, 0.7362], ["N", 0.9785, 0.9088, 0.5419], ["N", 0.9439, 0.6829, 0.5369], ["Si", 0.6347, 0.8178, 0.5226], ["Si", 0.4733, 0.4083, 0.5629], ["N", 0.8378, 0.1436, 0.6788], ["N", 0.7628, 0.1784, 0.8395], ["Si", 0.8843, 0.8063, 0.552], ["N", 0.2807, 0.2052, 0.5732], ["N", 0.0431, 0.344, 0.699], ["Si", 0.3594, 0.4962, 0.9087], ["N", 0.4294, 0.3153, 0.5282], ["N", 0.1156, 0.5855, 0.4935], ["N", 0.6172, 0.1295, 0.9977], ["Si", 0.3524, 0.6871, 0.6473], ["Si", 0.2092, 0.696, 0.712], ["Si", 0.8549, 0.7255, 0.7679], ["Si", 0.5413, 0.3601, 0.9441], ["N", 0.6776, 0.3978, 0.9513], ["N", 0.2483, 0.7606, 0.6694], ["O", 0.8279, 0.1363, 0.7612], ["N", 0.9939, 0.4511, 0.5376], ["O", 0.61, 0.7172, 0.4881], ["Si", 0.3621, 0.6006, 0.768], ["O", 0.7491, 0.9774, 0.801], ["O", 0.1914, 0.0119, 0.7669], ["O", 0.6624, 0.1568, 0.5475], ["Si", 0.4061, 0.8951, 0.8346], ["N", 0.4351, 0.6176, 0.9164], ["Si", 0.8985, 0.4784, 0.632], ["O", 0.9167, 0.4781, 0.7452], ["Si", 0.822, 0.0696, 0.6381], ["O", 0.3905, 0.6703, 0.4941], ["O", 0.5409, 0.8979, 0.8286], ["N", 0.6148, 0.6331, 0.6185], ["N", 0.9025, 0.714, 0.9591], ["O", 0.3539, 0.8811, 0.7915], ["N", 0.1502, 0.8156, 0.5208], ["Si", 0.9734, 0.6627, 0.6918], ["N", 0.1919, 0.3661, 0.6284], ["O", 0.37, 0.0325, 0.6099], ["O", 0.6489, 0.6069, 0.7058], ["Si", 0.9372, 0.3409, 0.5124], ["Si", 0.0442, 0.9062, 0.4979], ["O", 0.6025, 0.1584, 0.7902], ["N", 0.6401, 0.3768, 0.4932], ["N", 0.5961, 0.9512, 0.5155], ["Si", 0.7117, 0.4016, 0.5341], ["Si", 0.4986, 0.3928, 0.4937], ["N", 0.8235, 0.3424, 0.8879], ["O", 0.7265, 0.1284, 0.4759], ["N", 0.6986, 0.9921, 0.8701], ["Si", 0.7772, 0.7738, 0.9626], ["N", 0.3992, 0.9234, 0.469], ["N", 0.2998, 0.0155, 0.926], ["Si", 0.1089, 0.889, 0.5634], ["Si", 0.2922, 0.2795, 0.531], ["N", 0.6219, 0.377, 0.5769], ["O", 0.5123, 0.1132, 0.4898], ["Si", 0.0539, 0.7037, 0.5056], ["Si", 0.0674, 0.2481, 0.7329], ["O", 0.742, 0.7957, 0.758], ["Si", 0.639, 0.0923, 0.507], ["O", 0.4242, 0.8197, 0.9333]]}, "structure_after_r2scan": {"lattice_angstrom": [[12.219, 0.0, 0.0], [0.0, 12.219, 0.0], [0.0, 0.0, 34.953]], "sites_fractional": [["In", 0.0278, 0.0265, 0.4184], ["In", 0.2633, 0.2749, 0.4338], ["In", 0.9925, 0.4765, 0.4453], ["In", 0.2759, 0.7781, 0.4708], ["In", 0.4738, 0.9884, 0.4254], ["In", 0.7357, 0.2711, 0.4538], ["In", 0.473, 0.4809, 0.4171], ["In", 0.731, 0.7437, 0.4303], ["As", 0.127, 0.3936, 0.3927], ["As", 0.3676, 0.1351, 0.3887], ["As", 0.1464, 0.8609, 0.3976], ["As", 0.3627, 0.6494, 0.3976], ["As", 0.6383, 0.37, 0.3921], ["As", 0.8648, 0.1426, 0.3954], ["As", 0.6284, 0.8856, 0.3883], ["As", 0.8804, 0.6209, 0.3987], ["In", 0.0019, 0.2549, 0.3517], ["In", 0.2471, 0.9951, 0.349], ["In", 0.0054, 0.7535, 0.3524], ["In", 0.2561, 0.5135, 0.35], ["In", 0.5061, 0.2528, 0.3484], ["In", 0.7629, 0.0132, 0.3484], ["In", 0.4975, 0.7482, 0.3495], ["In", 0.7559, 0.5033, 0.3498], ["As", 0.125, 0.125, 0.3059], ["As", 0.375, 0.375, 0.3059], ["As", 0.125, 0.625, 0.3059], ["As", 0.375, 0.875, 0.3059], ["As", 0.625, 0.125, 0.3059], ["As", 0.875, 0.375, 0.3059], ["As", 0.625, 0.625, 0.3059], ["As", 0.875, 0.875, 0.3059], ["In", 0.0, 0.0, 0.2622], ["In", 0.25, 0.25, 0.2622], ["In", 0.0, 0.5, 0.2622], ["In", 0.25, 0.75, 0.2622], ["In", 0.5, 0.0, 0.2622], ["In", 0.75, 0.25, 0.2622], ["In", 0.5, 0.5, 0.2622], ["In", 0.75, 0.75, 0.2622], ["As", 0.125, 0.375, 0.2185], ["As", 0.375, 0.125, 0.2185], ["As", 0.125, 0.875, 0.2185], ["As", 0.375, 0.625, 0.2185], ["As", 0.625, 0.375, 0.2185], ["As", 0.875, 0.125, 0.2185], ["As", 0.625, 0.875, 0.2185], ["As", 0.875, 0.625, 0.2185], ["In", 0.0, 0.25, 0.1748], ["In", 0.25, 0.0, 0.1748], ["In", 0.0, 0.75, 0.1748], ["In", 0.25, 0.5, 0.1748], ["In", 0.5, 0.25, 0.1748], ["In", 0.75, 0.0, 0.1748], ["In", 0.5, 0.75, 0.1748], ["In", 0.75, 0.5, 0.1748], ["As", 0.125, 0.125, 0.1311], ["As", 0.375, 0.375, 0.1311], ["As", 0.125, 0.625, 0.1311], ["As", 0.375, 0.875, 0.1311], ["As", 0.625, 0.125, 0.1311], ["As", 0.875, 0.375, 0.1311], ["As", 0.625, 0.625, 0.1311], ["As", 0.875, 0.875, 0.1311], ["In", 0.0062, 0.9968, 0.0875], ["In", 0.2396, 0.2552, 0.088], ["In", 0.0013, 0.4973, 0.0869], ["In", 0.2541, 0.7493, 0.0827], ["In", 0.4969, 0.996, 0.0865], ["In", 0.7605, 0.2435, 0.0894], ["In", 0.5005, 0.5039, 0.0877], ["In", 0.7407, 0.7552, 0.0878], ["As", 0.123, 0.3716, 0.0377], ["As", 0.3544, 0.1223, 0.0461], ["As", 0.1217, 0.8754, 0.0367], ["As", 0.3913, 0.618, 0.0341], ["As", 0.6401, 0.3821, 0.0509], ["As", 0.8786, 0.1173, 0.0435], ["As", 0.5893, 0.8443, 0.046], ["As", 0.8573, 0.6085, 0.0477], ["In", 0.9759, 0.2578, 0.997], ["In", 0.2586, 0.9958, 0.9927], ["In", 0.9609, 0.7578, 0.0081], ["In", 0.2933, 0.4558, 0.9972], ["In", 0.5159, 0.2367, 0.02], ["In", 0.7185, 0.9909, 0.0192], ["In", 0.4943, 0.6507, 0.9643], ["In", 0.722, 0.505, 0.994], ["Si", 0.0044, 0.3249, 0.8136], ["N", 0.4531, 0.6679, 0.6699], ["N", 0.0069, 0.2377, 0.8549], ["Si", 0.2842, 0.254, 0.6161], ["O", 0.039, 0.5539, 0.9201], ["N", 0.154, 0.9636, 0.6844], ["O", 0.5599, 0.827, 0.6078], ["Si", 0.2667, 0.042, 0.8845], ["N", 0.7557, 0.1722, 0.6161], ["N", 0.1455, 0.8148, 0.8135], ["O", 0.36, 0.9965, 0.5373], ["N", 0.0025, 0.0752, 0.7174], ["O", 0.1722, 0.5066, 0.5716], ["Si", 0.6427, 0.1966, 0.588], ["O", 0.8441, 0.4858, 0.9439], ["Si", 0.2391, 0.4528, 0.6086], ["O", 0.4583, 0.3671, 0.9802], ["Si", 0.058, 0.2785, 0.6484], ["O", 0.9452, 0.042, 0.8186], ["O", 0.3905, 0.6862, 0.598], ["O", 0.0053, 0.212, 0.5111], ["O", 0.5272, 0.1555, 0.6057], ["Si", 0.4096, 0.914, 0.9428], ["N", 0.9119, 0.0922, 0.8921], ["O", 0.9241, 0.5377, 0.6002], ["O", 0.7507, 0.4516, 0.6298], ["O", 0.2858, 0.5768, 0.7249], ["O", 0.0725, 0.8082, 0.6041], ["O", 0.7505, 0.8025, 0.5361], ["O", 0.8013, 0.8484, 0.9929], ["O", 0.9622, 0.7339, 0.6614], ["Si", 0.6099, 0.8926, 0.644], ["Si", 0.5957, 0.5229, 0.7421], ["O", 0.8007, 0.2927, 0.5328], ["O", 0.8072, 0.9299, 0.7165], ["N", 0.4384, 0.0906, 0.7287], ["N", 0.1031, 0.6404, 0.8443], ["Si", 0.2841, 0.0376, 0.5723], ["O", 0.9244, 0.5098, 0.6732], ["Si", 0.4552, 0.6145, 0.5246], ["Si", 0.7748, 0.0745, 0.8821], ["O", 0.0148, 0.2424, 0.7751], ["O", 0.6912, 0.4512, 0.7599], ["O", 0.2723, 0.5487, 0.6371], ["Si", 0.6068, 0.2006, 0.8274], ["O", 0.3154, 0.1678, 0.8866], ["N", 0.438, 0.3598, 0.9016], ["Si", 0.1709, 0.5555, 0.9134], ["Si", 0.0932, 0.1386, 0.4864], ["Si", 0.8925, 0.5296, 0.5546], ["N", 0.2468, 0.4662, 0.9416], ["Si", 0.4683, 0.9761, 0.7037], ["N", 0.7364, 0.8111, 0.9178], ["Si", 0.8604, 0.0532, 0.7195], ["Si", 0.6001, 0.1021, 0.9499], ["Si", 0.5414, 0.0581, 0.7553], ["N", 0.8624, 0.3677, 0.8107], ["N", 0.2671, 0.5942, 0.8015], ["Si", 0.67, 0.9315, 0.9139], ["Si", 0.1158, 0.4635, 0.5314], ["O", 0.2236, 0.6821, 0.9184], ["O", 0.3574, 0.1813, 0.6462], ["Si", 0.4465, 0.9687, 0.5044], ["N", 0.9297, 0.3202, 0.6309], ["Si", 0.9231, 0.2367, 0.8963], ["O", 0.3462, 0.9739, 0.8546], ["Si", 0.8171, 0.244, 0.6559], ["Si", 0.818, 0.0595, 0.8034], ["O", 0.8801, 0.6633, 0.7236], ["O", 0.1777, 0.1687, 0.7288], ["N", 0.9083, 0.2803, 0.9437], ["Si", 0.8182, 0.7555, 0.8754], ["O", 0.4006, 0.9004, 0.9881], ["Si", 0.5845, 0.6623, 0.6695], ["Si", 0.1413, 0.0403, 0.7259], ["N", 0.5204, 0.9956, 0.6587], ["O", 0.1089, 0.1774, 0.4419], ["N", 0.7179, 0.062, 0.9281], ["N", 0.2402, 0.4998, 0.8735], ["O", 0.1361, 0.0494, 0.8693], ["Si", 0.1657, 0.5166, 0.8307], ["N", 0.0803, 0.1475, 0.6416], ["O", 0.67, 0.6649, 0.9725], ["Si", 0.6946, 0.8546, 0.7225], ["O", 0.9843, 0.7728, 0.4733], ["Si", 0.6656, 0.8822, 0.8314], ["Si", 0.3485, 0.6985, 0.9005], ["Si", 0.019, 0.7547, 0.8292], ["N", 0.5406, 0.7082, 0.5442], ["O", 0.2222, 0.1625, 0.5009], ["N", 0.5846, 0.9382, 0.7346], ["O", 0.1942, 0.3572, 0.5218], ["O", 0.7191, 0.9526, 0.6279], ["O", 0.7187, 0.7646, 0.8424], ["Si", 0.7934, 0.3639, 0.9306], ["Si", 0.2133, 0.8598, 0.7751], ["Si", 0.2425, 0.8551, 0.6912], ["N", 0.6471, 0.7951, 0.6789], ["N", 0.637, 0.3304, 0.8278], ["N", 0.4689, 0.4811, 0.5329], ["N", 0.5182, 0.1973, 0.9306], ["Si", 0.9556, 0.8237, 0.6276], ["N", 0.0544, 0.0046, 0.4801], ["O", 0.8586, 0.7821, 0.5995], ["O", 0.3649, 0.8972, 0.6988], ["Si", 0.7659, 0.3105, 0.8393], ["N", 0.7901, 0.331, 0.6912], ["N", 0.9377, 0.9612, 0.64], ["Si", 0.2229, 0.7058, 0.8295], ["Si", 0.0122, 0.0941, 0.8562], ["O", 0.171, 0.9682, 0.5686], ["O", 0.8148, 0.589, 0.7912], ["N", 0.9369, 0.8072, 0.8625], ["O", 0.5052, 0.1676, 0.8549], ["N", 0.3555, 0.3725, 0.5984], ["Si", 0.8165, 0.4616, 0.778], ["N", 0.7497, 0.4974, 0.5536], ["O", 0.5416, 0.9631, 0.9335], ["N", 0.4792, 0.5391, 0.7627], ["Si", 0.437, 0.2211, 0.8905], ["Si", 0.9059, 0.3856, 0.7047], ["Si", 0.045, 0.0353, 0.6623], ["Si", 0.9123, 0.5925, 0.9253], ["Si", 0.4425, 0.0842, 0.6314], ["N", 0.3377, 0.7518, 0.8554], ["N", 0.0978, 0.4188, 0.8114], ["Si", 0.524, 0.7063, 0.5937], ["O", 0.8356, 0.6254, 0.8888], ["N", 0.4007, 0.3702, 0.4549], ["O", 0.947, 0.7521, 0.7878], ["N", 0.8833, 0.3604, 0.4676], ["Si", 0.6736, 0.4975, 0.5965], ["O", 0.0848, 0.6066, 0.7055], ["N", 0.2014, 0.7888, 0.7335], ["N", 0.9641, 0.8841, 0.5424], ["N", 0.9279, 0.6584, 0.5366], ["Si", 0.6277, 0.7977, 0.5181], ["Si", 0.4559, 0.3719, 0.565], ["N", 0.8236, 0.1153, 0.6781], ["N", 0.7532, 0.1507, 0.8377], ["Si", 0.8702, 0.7822, 0.5532], ["N", 0.2621, 0.1772, 0.5746], ["N", 0.0277, 0.3142, 0.6983], ["Si", 0.3469, 0.4663, 0.905], ["N", 0.4116, 0.2827, 0.529], ["N", 0.0984, 0.5599, 0.4936], ["N", 0.6101, 0.1097, 0.9964], ["Si", 0.3436, 0.6617, 0.6432], ["Si", 0.2011, 0.6688, 0.7085], ["Si", 0.8441, 0.6977, 0.7666], ["Si", 0.5291, 0.3381, 0.941], ["N", 0.6634, 0.3804, 0.9487], ["N", 0.2399, 0.7352, 0.666], ["O", 0.8196, 0.1066, 0.76], ["N", 0.9782, 0.4256, 0.5376], ["O", 0.6362, 0.7343, 0.4774], ["Si", 0.3505, 0.5701, 0.7648], ["O", 0.7412, 0.9489, 0.7997], ["O", 0.1807, 0.9845, 0.7646], ["O", 0.6444, 0.1359, 0.5466], ["Si", 0.3948, 0.8658, 0.8327], ["N", 0.4255, 0.5859, 0.9125], ["Si", 0.8833, 0.4501, 0.6316], ["O", 0.9072, 0.4507, 0.7444], ["Si", 0.8103, 0.0429, 0.6369], ["O", 0.3657, 0.6505, 0.4955], ["O", 0.53, 0.8721, 0.8274], ["N", 0.6083, 0.6093, 0.6163], ["N", 0.8963, 0.6927, 0.9574], ["O", 0.3435, 0.8593, 0.7895], ["N", 0.1344, 0.7917, 0.5193], ["Si", 0.9642, 0.6337, 0.6909], ["N", 0.176, 0.3402, 0.6294], ["O", 0.3565, 0.0033, 0.6092], ["O", 0.6356, 0.5784, 0.7027], ["Si", 0.9207, 0.3181, 0.5118], ["Si", 0.0265, 0.8828, 0.4979], ["O", 0.5892, 0.1231, 0.79], ["N", 0.6174, 0.356, 0.4937], ["N", 0.5818, 0.9315, 0.5169], ["Si", 0.6939, 0.3761, 0.5339], ["Si", 0.4755, 0.3647, 0.4949], ["N", 0.8083, 0.3154, 0.8856], ["O", 0.7108, 0.107, 0.4749], ["N", 0.6888, 0.9673, 0.8684], ["Si", 0.7721, 0.7548, 0.9607], ["N", 0.3906, 0.9007, 0.4678], ["N", 0.2965, 0.986, 0.9292], ["Si", 0.0949, 0.8622, 0.5628], ["Si", 0.2737, 0.2499, 0.5323], ["N", 0.6063, 0.3496, 0.5768], ["O", 0.4984, 0.0869, 0.4866], ["Si", 0.0384, 0.6802, 0.5057], ["Si", 0.0544, 0.2193, 0.732], ["O", 0.7305, 0.7657, 0.7558], ["Si", 0.6246, 0.0691, 0.5066], ["O", 0.4246, 0.7906, 0.9248]]}, "definitions": "The barrier for holes is the channel's valence edge less the insulator's, and that for electrons is the insulator's conduction edge less the channel's. By our own rule, the glass's valence edge passes over one filled level for every 20 anions, which in oxides usually puts it 0.2 to 0.7 eV under the highest, and with nitrogen can put it further. Its conduction edge passes over up to as many empty levels that are spread over fewer than ten atoms.", "run_times": ["r²SCAN and HSE06 on the channel's crystal in our DFT code (8 atoms): 52 s on 16 vCPUs (AMD EPYC).", "melt, quench and vibrations of the glass with PET-MAD, 6 runs (125 atoms): 1,807 to 3,124 s each on 4 vCPUs (AMD EPYC).", "r²SCAN relaxation of the glass in our DFT code, 5 runs (125 atoms): 89 to 434 s each on 16 vCPUs (AMD EPYC).", "levels of the glass in our DFT code, once with HSE06 and twice with dielectric-dependent PBE0, 5 runs (125 atoms): 281 to 481 s each on 16 vCPUs (AMD EPYC, Intel Xeon).", "r²SCAN relaxation of the glass in our DFT code, with no result: 279 s on 16 vCPUs (AMD EPYC).", "melt and quench of the insulator on the channel with PET-MAD, 10 runs (285 atoms): 1,287 to 1,804 s each on 16 vCPUs (AMD EPYC).", "r²SCAN relaxation of the stack in our DFT code, 10 runs (285 atoms): 273 to 1,124 s each on 16 vCPUs (AMD EPYC, Intel Xeon)."]}